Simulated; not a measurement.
{"formula": "TaRhSn", "space_group": "F-43m", "property": "orbital make-up of the electronic states", "method": {"name": "r²SCAN, with Löwdin's projections of the states", "program": "our DFT code", "known_error": "In our tests on 61 crystals, our DFT code and VASP agreed within 0.05 eV on a centre and 1 point on a share nine times in ten, but another choice of orbitals often changes a share by 10 to 60% of itself, and typically moves a centre by 0.1 eV, or by 0.3 for an early metal's d and 0.7 for a metal's p."}, "notes": ["Our DFT code projects the states on free atoms' orbitals, made orthogonal by Löwdin's method, and our own script averages over energy, so counts and shares are approximate.", "A shell's centre is the mean energy of the middle 80% of its filled states, over all its element's atoms, and its marks are the means around their 10% and 90% points. Its count includes its share of the bonds, so a formally empty shell has one too.", "Energies are from the valence-band top, and states are counted down to −12 eV, or −17 for Ta 5d, Sn 5s and Sn 5p. A shell may have gaps between its marks, so its centre is a mean and needn't be a level. Weight in a distant band can pull a mark far out, and the centre too.", "The shares of the highest filled and the lowest empty state are means over any states that are degenerate with them. Those within 0.3 eV can differ, since a flatter band nearby can outweigh that state.", "The rest of the states lies in shells that aren't named, such as most elements' outer s, or in no orbital, as between the atoms. Most metals' empty p shells aren't projected on, so their neighbours' counts and shares take in part of that weight.", "These states are calculated without spin–orbit coupling, which would split Sn 5p and Ta 5d.", "The remaining notes are on the crystal's structure and ground state.", "In an intermetallic compound, boride, carbide or silicide of a transition metal, the gap in r²SCAN can be too wide as well as too narrow.", "With spin–orbit coupling a gap in r²SCAN is usually too narrow, so it needn't be nearer the real one than the gap without."], "values": {"filled_shells": {"Ta 5d": {"electrons_per_atom": 3.8, "centre_eV": -1.88, "lower_mark_eV": -5.0, "upper_mark_eV": -0.3}, "Rh 4d": {"electrons_per_atom": 8.3, "centre_eV": -2.91, "lower_mark_eV": -4.3, "upper_mark_eV": -1.4}, "Sn 5s": {"electrons_per_atom": 1.3, "centre_eV": -7.61, "lower_mark_eV": -8.8, "upper_mark_eV": -3.1}, "Sn 5p": {"electrons_per_atom": 3.0, "centre_eV": -2.62, "lower_mark_eV": -4.9, "upper_mark_eV": -0.4}}, "shares_within_0.3_eV_of_the_valence_band_top_percent": {"Ta 5d": 57, "Sn 5p": 20, "Rh 4d": 18, "the rest": 5}, "shares_within_0.3_eV_of_the_conduction_band_bottom_percent": {"Ta 5d": 86, "Rh 4d": 6, "Sn 5p": 5, "the rest": 2}, "shares_of_the_highest_filled_state_percent": {"Ta 5d": 88, "Sn 5p": 5, "Rh 4d": 2, "the rest": 5}, "shares_of_the_lowest_empty_state_percent": {"Ta 5d": 98, "the rest": 2}}, "structure": {"cell": {"a": 6.155}, "sites": [["Ta", "4a", 0, 0, 0], ["Rh", "4c", 0.25, 0.25, 0.25], ["Sn", "4b", 0.5, 0.5, 0.5]], "relaxed_in": "r²SCAN", "starting_structure": "a calculated one from the Materials Project"}, "ground_state": {"method": "r²SCAN", "program": "our DFT code", "energy_above_hull_meV_per_atom": 0, "magnetic_order": "none"}, "run_times": {"this_property": ["Our DFT code, r²SCAN single point with density of states (3 atoms, 7×7×7 k-mesh, 16×16×16 k-mesh for the density of states): 6 s on 4 vCPUs (AMD EPYC)."]}}